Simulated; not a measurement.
{"fragment": "Zr(cyclo[C(CH2)CHCHCHCH])(CH3O)(MeCp)(CH3)", "formula": "ZrC14H19O", "abbreviations": {"MeCp": "methylcyclopentadienyl, C6H7"}, "face": "D0₂₃-ZrAl₃(110)", "about": "Part of a network of reactions for the thermal atomic layer deposition of ZrAl3 on itself. The slab was cut from the crystal at rev-vdW-DF2's lattice (a = 4.007, c = 17.296 Å), and is 8.6 Å thick, with its lowest 57% of atoms held and Al outermost. In rev-vdW-DF2 it had the lowest surface energy of 26 endings of 5 low-index faces that aren't polar, each in its smallest cell, at chemical potentials midway between those of the film's equilibria with its two neighbouring solids. In rev-vdW-DF2's tests of this slab with Cl, CO and an adatom, a finer k-mesh than the energies' moved an energy of adsorption by up to 0.03 eV (1.9%), a wider cell (where the site was the same) by 0.01 eV (0.7%), and more held layers by 0.05 eV (3.6%), where the percentages are of those energies' mean size. The film is taken to be this form of the crystal, though it may grow in another, or be amorphous.", "method": "Plane-wave PAW DFT. rev-vdW-DF2 made the structures and vibrations, from starts that learned potentials proposed, and r²SCAN+rVV10, optB88-vdW and RPBE are single points on those structures. optB88-vdW is close kin to rev-vdW-DF2, so their agreement shows little, and RPBE has no dispersion, so it binds large fragments too weakly. A star marks what is adsorbed. Each fragment is alone in its cell on a clean face, where a film that grows is crowded and rough. Energies are electronic, with no zero-point energy unless they say so. The slab is Al110Zr30, with its lowest 80 atoms held, in a cell of 2.45 nm² by 27.5 Å, with a dipole correction. Its k-mesh is 2×2 shifted for structures and 2×2 shifted for energies, which are extrapolated from a Gaussian smearing of 0.2 eV. Each energy had a search for lower electronic states. rev-vdW-DF2's also tested for a magnet, and the other methods have spin only where it found one. Free molecules and solids were relaxed in rev-vdW-DF2 too, in cells and meshes of their own, and each method has one cutoff for them and the slab. Atoms count as bonded within 1.22 times the sum of their covalent radii plus 0.1 Å, and hollows of different stacking aren't told apart. Wavenumbers are with the slab held still, so by the reduced mass the stretch of a bond to one of its atoms is too low, by up to about half where that atom is much the lighter.", "search": "The learned potential PET-MAD relaxed 112 starts, which were made by docking it at random sites. It then tried 96 changes to the lowest. Another learned potential relaxed 144 more starts. DFT relaxed 4 of the proposed structures.", "known_errors": ["Against 9 binding energies of H, O and small molecules on Ru, Rh and Ir, derived from measurements, the mean absolute error was 0.33 eV (29% of the mean size) in rev-vdW-DF2, 0.49 (43%) in r²SCAN+rVV10, 0.33 (29%) in optB88-vdW and 0.29 (25%) in RPBE. In rev-vdW-DF2, all of them were too strong. RPBE's error is mostly that of NH₃ and two alkanes, which it binds too weakly or not at all. In rev-vdW-DF2, 7 differences between them of over 0.2 eV (0.61 on average) were 25% off, and 100% had the right sign. So rev-vdW-DF2 missed our pass mark (0.2 eV and 25%, with differences under 50% off and 85% right in sign). Trends between faces are barely tested. No measured case had a halogen, a precursor or a large ligand, or was on Mo or a compound.", "In all 26 whole reactions that were checked against tabulated enthalpies (of metal halides, carbonyls and RuO₄), all four methods put the way from the gaseous precursor to the film too far uphill, by a mean 1.6 to 1.9 eV a molecule (47% to 57% of the mean size). Their spread doesn't show this error, and how it's shared among the steps is unknown.", "A random 75 early fragments were searched again, about three times as hard and from another seed. In rev-vdW-DF2 that found a state over 0.1 eV lower (3% of a mean formation energy) in 6 of them, by at most 0.8 eV. The larger ones among them had had about 50 to 65 starts on PET-MAD, where later ones have 112."], "first_starts_that_became_something_else_on_PET-MAD": {"Zr(cyclo[C(CH2)CHCHCHCH])(CH3O)(MeCp)* + CH3*": 9, "Zr(CH3O)(MeCp)(CH3)* + cyclo[C(CH2)CHCHCHCH]*": 1, "Zr(cyclo[C(CH2)CHCHCHCH])(MeCp)* + CH3O* + CH3*": 1, "Zr(cyclo[C(CH3)CH(OCH3)CHCHCH])(cyclo[C(CH2)CHCHCHCH])(CH3)*": 1}, "formation_energy_eV": {"reaction": "Zr(solid) + 14 CH4(g) + H2O(g) → Zr(cyclo[C(CH2)CHCHCHCH])(CH3O)(MeCp)(CH3)* + 19.5 H2(g)", "rev-vdW-DF2": 10.13, "r²SCAN+rVV10": 11.56, "optB88-vdW": 9.7, "RPBE": 14.14, "range": "4.44 eV, 39% of their mean size (1.86 eV without RPBE)", "signs": "agree"}, "in_rev-vdW-DF2": {"bonded": "C to 1 Al; O to 1 Al", "bonds_to_the_slab_Å": {"C2–Al(s)": [2.05], "O35–Al(s)": [1.89]}, "own_bonds_Å": {"Zr1–C5": 2.59, "C2–C5": 1.49, "Zr1–C6": 2.55, "C5–C6": 1.42, "Zr1–C8": 2.51, "C6–C8": 1.42, "Zr1–C10": 2.49, "C8–C10": 1.42, "Zr1–C12": 2.5, "C5–C12": 1.43, "C10–C12": 1.42, "Zr1–C14": 2.28, "Zr1–C22": 2.6, "C18–C22": 1.5, "Zr1–C23": 2.5, "C22–C23": 1.42, "Zr1–C25": 2.47, "C23–C25": 1.43, "Zr1–C27": 2.55, "C25–C27": 1.42, "Zr1–C29": 2.59, "C22–C29": 1.43, "C27–C29": 1.42, "Zr1–O35": 2.17, "C31–O35": 1.44}, "bader_charge_e": -0.97, "bader_charges_e": {"Zr1": 2.04, "C2": -0.57, "C5": -0.09, "C6": -0.15, "C8": -0.15, "C10": -0.16, "C12": -0.18, "C14": -0.47, "C18": 0.05, "C22": -0.09, "C23": -0.17, "C25": -0.17, "C27": -0.13, "C29": -0.15, "C31": 0.45, "O35": -1.34}, "work_function_eV": {"clean": 4.21, "with_it": 3.55}, "largest_move_of_a_slab_atom_Å": 0.31, "poses_and_their_eV_above_it_on_the_structures_mesh": [["C to 1 Al; O to 1 Al", 0.0], ["Zr to 1 Al; C to 1 Al (×2); O to 1 Al", 0.16], ["Zr to 1 Al; C to 1 Al (×2); O to 1 Al", 0.23]], "structure_Å": "Zr1 0.00 0.00 3.45; C2 -1.54 3.09 2.29; H3 -2.44 3.73 2.42; H4 -0.69 3.78 2.43; C5 -1.56 2.06 3.36; C6 -2.39 0.91 3.42; H7 -3.08 0.60 2.63; C8 -2.19 0.24 4.66; H9 -2.69 -0.66 4.99; C10 -1.22 0.98 5.39; H11 -0.86 0.75 6.39; C12 -0.81 2.08 4.58; H13 -0.10 2.85 4.87; C14 -1.20 -1.65 2.43; H15 -1.80 -1.08 1.69; H16 -0.49 -2.31 1.92; H17 -1.89 -2.25 3.04; C18 0.39 -3.59 4.28; H19 0.26 -3.94 3.24; H20 -0.59 -3.62 4.78; H21 1.05 -4.31 4.78; C22 1.01 -2.23 4.33; C23 0.90 -1.29 5.39; H24 0.28 -1.42 6.28; C25 1.80 -0.21 5.14; H26 1.97 0.65 5.79; C27 2.46 -0.48 3.92; H28 3.20 0.15 3.43; C29 1.95 -1.70 3.40; H30 2.25 -2.16 2.46; C31 1.83 2.38 2.52; H32 1.84 2.38 3.62; H33 2.86 2.22 2.15; H34 1.47 3.35 2.16; O35 0.98 1.32 2.04; Al(s) -1.71 2.71 0.28; Al(s) 0.91 1.08 0.17"}, "run_times": ["a search for a fragment's poses with the learned potential PET-MAD (175 atoms): 1,615 s on 16 vCPUs (AMD EPYC).", "relaxations with a learned potential, and not DFT (175 atoms): 66 s on one shared H100.", "rev-vdW-DF2 relaxation of a slab, 5 runs (140 to 175 atoms): 65 to 2,131 s each on 16 vCPUs (AMD EPYC, Intel Xeon).", "rev-vdW-DF2 single point on a slab, with a search for lower electronic states, 3 runs (140 to 175 atoms): 54 to 457 s each on 16 vCPUs (AMD EPYC).", "r²SCAN+rVV10 single point on a slab, with a search for lower electronic states, 2 runs (140 to 175 atoms): 199 to 318 s each on 16 vCPUs (AMD EPYC, Intel Xeon).", "optB88-vdW single point on a slab, with a search for lower electronic states, 2 runs (140 to 175 atoms): 87 to 115 s each on 16 vCPUs (Intel Xeon).", "RPBE single point on a slab, with a search for lower electronic states, 2 runs (140 to 175 atoms): 33 to 170 s each on 16 vCPUs (AMD EPYC, Intel Xeon).", "rev-vdW-DF2 force constants of an adsorbate by finite differences in the DFT code, 6 runs (175 atoms): 976 to 4,979 s each on 16 vCPUs (AMD EPYC, Intel Xeon)."]}